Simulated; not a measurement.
{"formula": "NaMnBrCl2", "space_group": "Cmcm", "property": "magnetocrystalline anisotropy and orbital moments", "method": {"name": "r²SCAN with spin–orbit coupling, in the projected form, by second variation, without the spins' canting", "program": "dft", "known_error": "On insulators with first-row d³ or high-spin d⁵ ions in our tests, it missed the measured anisotropy by up to 0.35 meV per magnetic atom. On eight of those in the DFT code, second variation missed by up to 0.13 meV, which was half of that crystal's measured value, and gave the wrong sign for one with a tiny anisotropy. r²SCAN has no unique form for spins that can tilt. On 60 random magnets with small cells, in the DFT code but with older PAW data and coarser k-meshes, the spin–orbit part in its multicollinear form, which we trust less, differed from the projected form's by a median of 21%, and had the other sign for 6."}, "notes": ["These values belong to the calculated collinear order, which may well not be the real one, and another order would have others.", "The anisotropy is for 0 K, and includes the dipolar energy. We haven't tested the orbital moments against measurements.", "The remaining notes are on the crystal's structure and ground state.", "In our tests on five chlorides and bromides, the gap in r²SCAN with a U was up to 1.5 eV too narrow.", "r²SCAN+U can choose the wrong magnetic order, or give one to a crystal that really has none."], "caution": "Some of these results are doubtful; see the notes after them.", "values": {"anisotropy_constant_MJ_per_m3": 0.063, "anisotropy_energy_meV_per_magnetic_atom": 0.045, "easy_axis": "a", "hard_axis": "c", "direction_is_clear_of_the_known_error": false, "orbital_moments_μB": {"spins along a": {"Mn": 0.009}, "spins along b": {"Mn": 0.009}}}, "structure": {"cell": {"a": 3.739, "b": 12.509, "c": 9.926}, "sites": [["Na", "4c", 0, 0.2341, 0.25], ["Mn", "4a", 0, 0, 0], ["Br", "4c", 0, 0.9134, 0.25], ["Cl", "8f", 0, 0.3697, 0.5647]], "relaxed_in": "r²SCAN+U (U = 1.7 eV on Mn)", "starting_structure": "a calculated one from the Alexandria database"}, "ground_state": {"method": "r²SCAN+U", "program": "dft", "energy_above_hull_meV_per_atom": 32, "magnetic_order": "antiferromagnetic"}, "notes_on_the_results": {"notes": ["In the calculated order, spins are parallel out to 3.74 Å, and opposed in all of the Mn–Mn pairs at 4.96 Å and in all at 6.21 Å. The real crystal's pattern can be another.", "Spin–orbit coupling is added to the collinear state by second variation. In r²SCAN the spin moments within atomic spheres are Mn ±4.47, Cl ±0.06 μB. This calculation leaves out the U, so its moments and gap differ from the ground state's. Without spin–orbit coupling, and on a rough k-mesh, the gap is about 3.2 eV.", "The easiest direction comes out as a. Spins along b cost 0.045 meV per magnetic atom more, and along c, the hardest, 0.282. The barrier between the first two is K = 0.063 MJ/m³. K is less than semilocal functionals usually miss by in an insulator, so which direction is easier isn't settled.", "In meV per magnetic atom, the energy along b less that along a is made of −0.006 from spin–orbit coupling in second variation and +0.052 from the dipolar fields between the atoms (without a sample's shape). Half the change in each element's spin–orbit energy is Na +0.000, Mn −0.004, Br +0.006, Cl −0.009. That splits what two elements cause together equally between them, and would add up to the first part if second order were exact.", "Orbital moments are means over a site's atoms, projected on orthogonalised (Löwdin) atomic orbitals, in second variation, and positive where parallel to the atom's spin.", "The dipolar part is summed over the spin density of the run without spin–orbit coupling. It leaves out each atom's field on itself, taking an atom to be all the points that lie nearest to it. With touching spheres as the atoms, it would be +0.050 meV per magnetic atom, in place of +0.052.", "In its projected form, r²SCAN sees the spin density only along the direction that is being tested, so a tilt of the spins away from that direction has no exchange field. Symmetry lets the spins cant when they lie along some of these directions. The projected form leaves out the energy of that canting, which can exceed the whole anisotropy, and reverse its sign. Second variation in the multicollinear form, which includes canting but can also give an ion a false anisotropy, above all one of spin ½, would make the whole energy along b less that along a +0.049 meV per magnetic atom, in place of +0.045.", "The finest k-mesh has 384 points, with a smearing of 0.05 eV. The directions are compared by their free energies at that smearing. The PAW data and the cutoff, of 528 eV, are the defaults of the DFT code."]}, "run_times": {"this_property": ["r²SCAN single point (10 atoms, 48 k-points, spin-polarised): 12 s on 4 vCPUs (Intel Xeon).", "NumPy and SciPy, dipolar sum over the spin density: 7 s on 4 vCPUs (Intel Xeon).", "r²SCAN single point with force-theorem magnetic anisotropy, continued from the converged state, 3 runs (10 atoms, 48 k-points, spin-polarised): from 31 s to 2.1 min (384-point k-mesh for the non-self-consistent bands) on 4 vCPUs (Intel Xeon), summing to 4.0 min.", "Together these used 17 vCPU-minutes."]}}